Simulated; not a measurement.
{"formula": "CsRb3Au2P2", "space_group": "Pm", "property": "refractive index and optical absorption", "method": {"name": "r²SCAN+rVV10 by independent particles, moved to HSE06's gap, without excitons, local fields, phonons or spin–orbit coupling", "program": "dft", "known_error": "In our tests on 54 crystals with direct gaps over 1.2 eV, it missed the refractive index measured below the gap by 3% on average, while Abbe numbers were about a quarter too high, and absorption near the edge was often only half the measured."}, "notes": ["If p, d or f levels of Au form a band edge, spin–orbit coupling mixes them, which can brighten a weak or forbidden transition, though not one that parity forbids, and can shrink the spread between polarisations.", "The onsets share the error of HSE06's gap. In our tests on 150 semiconductors to which it gave 1 to 4 eV, HSE06 missed the measured gap by 0.3 eV on average, and was up to about 1 eV too narrow in ionic ones."], "caution": "Some of these results are doubtful; see the notes after them.", "structure": {"cell": {"a": 6.341, "b": 6.34, "c": 6.513, "beta": 107.67}, "sites": [["Cs", "1a", 0, 0, 0], ["Rb", "1a", 0.3481, 0, 0.6629], ["Rb", "1b", 0.0667, 0.5, 0.356], ["Rb", "1b", 0.7218, 0.5, 0.6927], ["Au", "2c", 0.5374, 0.2511, 0.1795], ["P", "1a", 0.7615, 0, 0.4272], ["P", "1b", 0.3054, 0.5, 0.9354]], "relaxed_in": "r²SCAN+rVV10", "starting_structure": "a calculated one from the Open Quantum Materials Database"}, "values": {"refractive_index_at_long_wavelengths": 2.56, "electronic_permittivity": 6.57, "refractive_index_at_589_nm": 3.14, "refractive_index_at_589_nm_by_polarisation": {"at 31° from a": 2.49, "at 49° from c": 3.38, "along b": 3.47}, "birefringence_at_long_wavelengths": 0.5, "birefringence_at_589_nm": 0.981, "abbe_number": null, "onset_of_direct_absorption_at_1_per_μm_eV": 1.74, "onset_above_band_gap_eV": 0.34, "onset_of_direct_absorption_at_10_per_μm_eV": 2.33, "direct_absorption_at_589_nm_per_μm": 2.5, "efficiency_of_an_ideal_solar_cell_0.5_μm_thick_by_direct_absorption_percent": 23.5}, "ground_state": {"method": "r²SCAN+rVV10", "program": "dft", "energy_above_hull_meV_per_atom": 6, "magnetic_order": "none"}, "notes_on_the_results": {"notes": ["Every transition is moved up by 0.37 eV, which makes the least direct gap 1.41 eV, as in HSE06. That is also its band gap.", "The transition across r²SCAN+rVV10's least direct gap, at Γ, is weak: its Kane energy 2|p|²/m is 0.28 eV, as a mean over polarisations. The first transition at that point whose mean Kane energy is 1 eV or more lies 1.12 eV higher.", "Direct absorption that is under 1 per μm, but can still matter in a thick piece, begins at the least direct gap of 1.41 eV.", "Some polarisation reaches 1 per μm at 1.45 eV, and at 2.19 eV all of them do, a spread of 0.74 eV. The first polarisation lies at 32° from c and the last along b, 90° apart.", "Up to 8 eV, the mean ε₂, smoothed by 0.1 eV, has peaks of 9.2 at 3.6 eV and 5.6 at 5.7 eV.", "Light of 589 nm lies above the direct gap, so the index there is the real part of a complex one, which we haven't tested and which can change fast with the wavelength. The mean index rises by 0.2506 from 656 to 486 nm, for an Abbe number of 8.6, which doesn't count, since the crystal absorbs at or near those wavelengths.", "Sunlight (AM1.5G) offers 32.6 mA/cm² above the band gap of 1.41 eV, of which a film 500 nm thick on a mirror, with no reflection at its front, absorbs 23.2. With only the radiative loss of a perfect absorber with that gap, a film's efficiency would be 23.5%.", "Spin–orbit coupling, which is left out, narrows the least direct gap by 0.07 eV, and may move the onsets by as much.", "The remaining notes are on the crystal's structure and ground state.", "At its size, the gap in r²SCAN+rVV10 is typically 20 to 40% too narrow, by our tests, and can be under half the real one."]}, "run_times": {"this_property": ["HSE06 single point with band energies (8 atoms, 72 k-points, bands at 3 k-points): 23 s on 16 vCPUs (Intel Xeon).", "r²SCAN+rVV10 single point with independent-particle optics (8 atoms, 72 k-points, 36-point k-mesh for the optics, 86 bands, k·p interpolation between the k-points): 48 s on 4 vCPUs (Intel Xeon).", "r²SCAN+rVV10 single point with independent-particle optics (8 atoms, 72 k-points, 1 k-point for the optics, 14 empty bands): 39 s on 4 vCPUs (Intel Xeon).", "Together these used 12 vCPU-minutes."]}}